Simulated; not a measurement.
{"formula": "La2Ni2Al", "space_group": "C2/c", "property": "surface energy and work function", "of": {"face": "(0 0 1)", "termination": "half a plane of Al, with La at 0.79 Å beneath it as cut"}, "method": {"name": "r²SCAN on a slab", "program": "dft", "known_error": "In our r²SCAN tests, work functions were 0.2 eV too low on average and up to 0.7 (37 faces of 16 crystals), and five elements' mean surface energies within 21% of measurement; compounds' are untested."}, "notes": ["The slab has no spin, so any moment that Ni would take up at the face is left out.", "The surface stress is rough: in our test on one face of a metal, it went from 0.8 to 1.9 N/m with the mesh and the thickness.", "The cut leaves half of one plane on each side, and a face that ends in a whole plane can have very different values.", "The cut breaks 14.8 La–Al (3.25 to 3.42 Å), 14.8 La–Ni (3.05 to 3.12 Å), 11.1 La–La (3.58 to 3.61 Å) and 7.4 Ni–Al (2.58 to 2.60 Å) bonds per nm², for the two new faces together.", "The slab is bare and stoichiometric. A learned potential (PET-OMat) chose its cut and starting positions, from which r²SCAN relaxed it. A reconstruction may have been missed, and no other thickness was tried."], "values": {"surface_energy_J_per_m2": 1.17, "work_function_eV": 2.92, "tensile_surface_stress_averaged_over_directions_N_per_m": 1.0, "outer_atoms_move_out_from_slab_middle_A": {"Al": -0.24}}, "structure": {"cell": {"a": 9.613, "b": 5.607, "c": 7.998, "beta": 104.87}, "sites": [["La", "8f", 0.1469, 0.1539, 0.1475], ["Ni", "8f", 0.1312, 0.3668, 0.5027], ["Al", "4e", 0, 0.636, 0.25]], "relaxed_in": "r²SCAN", "starting_structure": "a calculated one from the Alexandria database", "slab": {"atoms": 40, "thickness_A": 15.5, "surface_cell": {"a": 5.61, "b": 9.61, "gamma": 90.0}}}, "ground_state": {"method": "r²SCAN", "program": "dft", "energy_above_hull_meV_per_atom": 15, "magnetic_order": "none"}, "notes_on_the_results": {"notes": ["Another cut of this face gives 1.24 J/m², as the mean of its two sides.", "Another cut of this face gives 1.15 J/m²."]}, "run_times": {"this_property": ["The learned potential PET-OMat, first guess at the structure, which DFT may not use (10 atoms): 10 s on 4 vCPUs (AMD EPYC).", "The learned potential PET-OMat, screening and relaxations of candidate slabs, 3 runs (at most 112 atoms): from 38 s (1 face) to 3.8 min (15 faces) on 16 vCPUs (Intel Xeon), summing to 5.3 min.", "r²SCAN relaxation in a fixed cell, 6 runs (cell with vacuum): from 35 s (30 atoms, 35 k-points, 5 steps) to 4.3 min (40 atoms, 28 k-points, 6 steps) on 16 vCPUs, summing to 10 min.", "r²SCAN single point, 11 runs: from 16 s (10 atoms, 900 k-points) to 3.1 min (20 atoms, 540 k-points) on 16 vCPUs, summing to 14 min.", "Together these used 7.9 vCPU-hours.", "These runs were for 6 cuts of its faces together."]}}